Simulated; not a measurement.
{"formula": "CaZn6", "space_group": "Pnma", "property": "orbital make-up of the electronic states", "method": {"name": "r²SCAN, with Löwdin's projections of the states", "program": "our DFT code", "known_error": "In our tests on 61 crystals, our DFT code and VASP agreed within 0.05 eV on a centre and 1 point on a share nine times in ten, but another choice of orbitals often changes a share by 10 to 60% of itself, and typically moves a centre by 0.1 eV, or by 0.3 for an early metal's d and 0.7 for a metal's p."}, "notes": ["Our DFT code projects the states on free atoms' orbitals, made orthogonal by Löwdin's method, and our own script averages over energy, so counts and shares are approximate.", "A shell's centre is the mean energy of the middle 80% of its filled states, over all its element's atoms, and its marks are the means around their 10% and 90% points. Its count includes its share of the bonds, so a formally empty shell has one too.", "In our tests against measurement (in arXiv:1505.05245 and arXiv:2007.11150), r²SCAN put the d states of Zn and Cd 1.6 to 3.2 eV too high.", "Energies are from the Fermi level, and states are counted down to −17 eV. A shell may have gaps between its marks, so its centre is a mean and needn't be a level. Weight in a distant band can pull a mark far out, and the centre too.", "Densities of states are of both spins, and are converged to about 5%, except beside narrow peaks and in dips. Those at the Fermi level are averaged over about 0.1 eV, so beside a steep edge they take in its tail.", "The empty d shell of Ca is projected on for the shares, and not for the counts.", "The d shell of Ca is wide enough to take in part of the neighbours' states, so its weight at the Fermi level can be too high."], "caution": "Some of these results are doubtful; see the notes after them.", "values": {"filled_shells": {"Zn 3d": {"electrons_per_atom": 10.0, "centre_eV": -7.85, "lower_mark_eV": -8.5, "upper_mark_eV": -7.3}}, "states_at_the_fermi_level_per_eV_per_atom": 0.22, "mean_states_per_eV_per_atom_in_ranges_from_the_fermi_level": {"−1.5 to 0 eV": 0.29, "−0.3 to 0 eV": 0.17, "0 to 0.3 eV": 0.26, "0 to 1.5 eV": 0.28}, "shares_at_the_fermi_level_percent": {"Ca 3d": 24, "Zn 3d": 2, "the rest": 74}, "states_at_the_fermi_level_per_eV_per_atom_of_its_element": {"Ca 3d": 0.38, "Zn 3d": 0.006}}, "structure": {"cell": {"a": 8.342, "b": 5.176, "c": 10.589}, "sites": [["Ca", "4c", 0.2395, 0.25, 0.0606], ["Zn", "4c", 0.087, 0.25, 0.5196], ["Zn", "4c", 0.1882, 0.25, 0.752], ["Zn", "4c", 0.3631, 0.25, 0.3589], ["Zn", "4c", 0.438, 0.25, 0.5937], ["Zn", "8d", 0.0662, 0.0107, 0.3096]], "relaxed_in": "r²SCAN", "starting_structure": "a calculated one from the Alexandria database"}, "ground_state": {"method": "r²SCAN", "program": "our DFT code", "energy_above_hull_meV_per_atom": 22, "magnetic_order": "none"}, "notes_on_the_results": {"notes": ["Within 1.5 eV of the Fermi level the density of states, per eV and atom and averaged over about 0.1 eV, is highest (0.37) at −1.20 eV. Within 1.5 eV of the Fermi level it is lowest (0.17) at −0.20 eV.", "The rest of the states lies in shells that aren't named, such as most elements' outer s, or in no orbital, as between the atoms. At the Fermi level it is so large that the named shells are a poor description. Most metals' empty p shells aren't projected on, so their neighbours' counts and shares take in part of that weight."]}, "run_times": {"this_property": ["Our DFT code, r²SCAN single point with density of states, 2 runs (28 atoms, 140 k-points, 728-point k-mesh for the density of states): 54 s to 1.9 min each on 16 vCPUs.", "Of these, the runs added for the analysis of the shells (methods run: r²SCAN) used 14 vCPU-minutes.", "Of these, the runs added for the analysis of the Fermi level (methods run: r²SCAN) used 30 vCPU-minutes.", "A calculation may also rest on runs that weren't added for it."]}}